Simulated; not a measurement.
{"formula": "C11H18Cl2N4OPdS", "space_group": "P-1", "property": "band gap", "method": {"name": "HSE06, without phonons or spin–orbit coupling, but for the values that name the coupling", "program": "dft", "known_error": "In our tests on crystals of molecules or rare-gas atoms, HSE06's gap was 2 to 4.6 eV narrower than our G₀W₀'s and 3.8 narrower than one measured band gap, though 0.3 above one edge of absorption."}, "notes": ["If this gap lies between the filled and the empty d levels of Pd, excitations within that shell can absorb light far below it.", "Coordinates of k are in the reciprocal axes of the conventional cell."], "structure": {"cell": {"a": 7.64, "b": 8.18, "c": 13.529, "alpha": 92.49, "beta": 101.93, "gamma": 104.07}, "sites": [["N", "2i", 0.077, 0.0324, 0.3522], ["N", "2i", 0.2068, 0.2196, 0.479], ["N", "2i", 0.2229, 0.0145, 0.7508], ["N", "2i", 0.4258, 0.8814, 0.7326], ["H", "2i", 0.0174, 0.0136, 0.1935], ["H", "2i", 0.0491, 0.6397, 0.0681], ["H", "2i", 0.055, 0.1806, 0.7515], ["H", "2i", 0.0652, 0.6709, 0.9385], ["H", "2i", 0.1504, 0.8464, 0.0362], ["H", "2i", 0.1838, 0.3455, 0.6121], ["H", "2i", 0.1871, 0.8263, 0.4083], ["H", "2i", 0.2119, 0.4715, 0.5095], ["H", "2i", 0.2647, 0.4623, 0.1366], ["H", "2i", 0.3058, 0.5179, 0.0139], ["H", "2i", 0.3568, 0.0711, 0.5731], ["H", "2i", 0.3336, 0.9057, 0.2304], ["H", "2i", 0.3488, 0.2227, 0.2519], ["H", "2i", 0.4039, 0.4075, 0.5803], ["H", "2i", 0.4026, 0.2664, 0.7914], ["H", "2i", 0.431, 0.6298, 0.7134], ["H", "2i", 0.4555, 0.4157, 0.0937], ["H", "2i", 0.485, 0.2421, 0.3787], ["Pd", "2i", 0.0307, 0.6571, 0.6965], ["C", "2i", 0.0472, 0.7268, 0.0093], ["C", "2i", 0.0416, 0.0445, 0.7454], ["C", "2i", 0.0942, 0.1952, 0.3859], ["C", "2i", 0.1795, 0.9553, 0.4227], ["C", "2i", 0.2433, 0.8583, 0.7277], ["C", "2i", 0.2546, 0.3708, 0.5499], ["C", "2i", 0.2622, 0.0743, 0.5025], ["C", "2i", 0.3139, 0.4273, 0.0704], ["C", "2i", 0.3909, 0.1347, 0.7712], ["C", "2i", 0.4812, 0.9501, 0.24], ["C", "2i", 0.5117, 0.7531, 0.7014], ["O", "2i", 0.1743, 0.1096, 0.0978], ["S", "2i", 0.1725, 0.2233, 0.0129], ["Cl", "2i", 0.1892, 0.4936, 0.8057], ["Cl", "2i", 0.2437, 0.5683, 0.3315]], "relaxed_in": "r²SCAN+rVV10", "starting_structure": "a measured one from the Crystallography Open Database"}, "values": {"band_gap_eV": 4.66, "gap_type": "direct", "valence_top_at": "zone-boundary point k = (−0.5, 0.5, 0.5)", "conduction_bottom_at": "zone-boundary point k = (−0.5, 0.5, 0.5)", "least_direct_gap_eV": 4.66, "band_gap_with_spin_orbit_eV": 4.66}, "ground_state": {"method": "r²SCAN+rVV10", "program": "dft", "energy_above_hull_meV_per_atom": 250, "band_gap_eV": 3.43, "magnetic_order": "none"}, "notes_on_the_results": {"notes": ["The valence bands are as high at the zone-boundary point k = (0.5, 0, −0.5), to within 0.01 eV.", "Spin–orbit coupling doesn't change the gap in r²SCAN on this structure, and so is taken not to change HSE06's."]}, "run_times": {"this_property": ["HSE06 single point with band energies (76 atoms, 8 k-points, bands at 4 k-points): 45 s on 32 vCPUs (Intel Xeon).", "r²SCAN single point, 2 runs (76 atoms): 8 s (18 k-points) and 26 s (64 k-points) on 16 vCPUs (AMD EPYC).", "r²SCAN single point with band energies, 2 runs (76 atoms, 18 k-points): 23 s (bands at 64 k-points) and 3.1 min (bands at 83 k-points) on 16 vCPUs.", "r²SCAN+SOC single point with band energies (76 atoms, 18 k-points, with a search for the band edges over many further k-points): 26 s on 16 vCPUs (AMD EPYC).", "Together these used 95 vCPU-minutes.", "Of these, the runs added for a study of the band edges with spin–orbit coupling (methods run: r²SCAN, r²SCAN+SOC) used 71 vCPU-minutes.", "A calculation may also rest on runs that weren't added for it."]}}